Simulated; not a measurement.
{"formula": "SrMnIrSi2", "space_group": "I-4m2", "property": "magnetic moments under pressure", "method": {"name": "r²SCAN, from cells of slightly less and more volume with the shape and atoms relaxed, at 0 K", "program": "dft", "known_error": "In our tests of r²SCAN on three strongly magnetic metals, the net moment's fall with pressure was within 12% of the measured one in two of them, but three times too small in YFe₂, and in 29 crystals whose d ln m/d ln V was 1 or more, another meta-GGA found no magnetic order in half, and typically differed by a factor of two in the rest."}, "notes": ["The values leave out spin–orbit coupling.", "The remaining notes are on the crystal's structure and ground state.", "r²SCAN can give a metal moments that are too large, or that the real one lacks, and can choose the wrong order."], "caution": "The crystal's structure or ground state is in some doubt; see the notes after the results.", "structure": {"cell": {"a": 4.08, "c": 10.678}, "sites": [["Sr", "2a", 0, 0, 0], ["Mn", "2c", 0, 0.5, 0.25], ["Ir", "2d", 0, 0.5, 0.75], ["Si", "4e", 0, 0, 0.3727]], "relaxed_in": "r²SCAN", "starting_structure": "a calculated one from the Alexandria database"}, "values": {"log_moment_slope_with_log_volume": 1.03, "hydrostatic_bulk_modulus_GPa": 85.0}, "ground_state": {"method": "r²SCAN", "program": "dft", "energy_above_hull_meV_per_atom": 24, "magnetic_order": "ferromagnetic", "kind_of_order_is_decided_in_this_method": false}, "notes_on_the_results": {"notes": ["With 2% less and more volume (steps of 0.02 in ln V), and the shape and atoms relaxed, in the same magnetic order, the pressure changes by +1.84 and −1.56 GPa, which is a bulk modulus of 85.0 GPa. Each 1% of volume changes a by 0.31% and c by 0.38%.", "The integral of the spin density's size, which is 0.80 μB per atom, changes by −2.11% when squeezed and by +2.01% when stretched, so d ln m/d ln V is 1.03. The net moment changes by −0.053 and +0.055 μB per formula unit.", "The remaining notes are on the crystal's structure and ground state.", "The magnetic order is undecided, since the lowest states are too close to rank with confidence."]}, "run_times": {"this_property": ["r²SCAN relaxation in a fixed cell, 7 runs (5 atoms, 972 k-points, spin-polarised): from 10 s (3 steps) to 18 s (2 steps) on 16 vCPUs, summing to 93 s."]}}